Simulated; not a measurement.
{"formula": "Fe2(SeO3)3", "space_group": "P6_3/m", "property": "surface energy and band edges", "of": {"face": "(1 0 -1 0)", "termination": "O, with Se at 1.05 Å and 2 O at 2.05 Å beneath it as cut"}, "method": {"name": "r²SCAN+U (U = 2.5 eV on Fe) on a slab, with HSE06 for the band edges that are marked so", "program": "dft", "known_error": "Magnets with a gap are untested, and on ten faces of other crystals ionisation energies were on average 0.8 eV too low in r²SCAN and 0.4 eV off in HSE06, and up to 1.7 and 1.1 too low. No slab in those tests had a U."}, "notes": ["The slab was started in the crystal's magnetic order, and no other was tried at the face.", "The band edges are the crystal's own, and leave out the face's states in the gap.", "The moments are sizes, for each element's outermost atoms, however deep those lie. Each is within a sphere whose radius is about 0.4 of its atom's shortest bond, so a change in that bond at the face changes the value by that alone.", "The cut isn't flat, but goes round some atoms.", "The cut breaks 6.8 Fe–O (2.12 Å) bonds per nm², for the two new faces together.", "With a U, the d or f electrons at a face may have several states, and no other was sought.", "The slab is bare and stoichiometric. A learned potential (PET-OMat) chose its cut and starting positions, from which r²SCAN+U relaxed it, with its middle held. A reconstruction may have been missed.", "The remaining notes are on the crystal's structure and ground state.", "In our tests on oxides, the gap in r²SCAN with a U missed measured ones by 0.5 eV on average, and was about as often too wide as too narrow.", "r²SCAN+U can choose the wrong magnetic order, or give one to a crystal that really has none."], "values": {"surface_energy_J_per_m2": 0.41, "ionisation_energy_eV": 7.73, "electron_affinity_eV": 5.02, "ionisation_energy_hse06_eV": 8.42, "electron_affinity_hse06_eV": 4.76, "gap_at_face_eV": 2.0, "filled_surface_states_above_valence_top_eV": 0.71, "tensile_surface_stress_averaged_over_directions_N_per_m": -0.4, "outer_atoms_move_out_from_slab_middle_A": {"O": -0.33}, "moment_within_spheres_of_topmost_atoms_μB": {"Fe": 3.81}, "their_moment_within_spheres_in_the_crystal_μB": {"Fe": 3.95}}, "structure": {"cell": {"a": 7.942, "c": 7.371}, "sites": [["Fe", "4f", "1/3", "2/3", 0.0467], ["Se", "6h", 0.3056, 0.0331, 0.25], ["O", "6h", 0.1203, 0.5221, 0.25], ["O", "12i", 0.1781, 0.7599, 0.5706]], "relaxed_in": "r²SCAN+U (U = 2.5 eV on Fe)", "starting_structure": "a measured one from the Crystallography Open Database", "slab": {"atoms": 84, "thickness_A": 20.6, "surface_cell": {"a": 7.37, "b": 7.94, "gamma": 90.0}}}, "ground_state": {"method": "r²SCAN+U", "program": "dft", "energy_above_hull_meV_per_atom": 0, "magnetic_order": "antiferromagnetic"}, "run_times": {"this_property": ["The learned potential PET-OMat, first guess at the structure, which DFT may not use (28 atoms): 9 s on 4 vCPUs (AMD EPYC).", "The learned potential PET-OMat, screening and relaxations of candidate slabs, 5 runs: from 10 s (at most 96 atoms) to 12 min (at most 200 atoms, 10 faces) on 16 vCPUs, summing to 26 min.", "r²SCAN+U relaxation in a fixed cell, 6 runs (spin-polarised, cell with vacuum): from 81 s (56 atoms, 9 k-points, 7 steps) to 3.6 min (168 atoms, 4 k-points, 6 steps) on 16 vCPUs, summing to 15 min.", "r²SCAN+U single point, 12 runs (spin-polarised): from 16 s (56 atoms, 4 k-points, cell with vacuum) to 3.3 min (168 atoms, 4 k-points, cell with vacuum) on 16 vCPUs, summing to 11 min.", "r²SCAN+U single point with band energies, 4 runs (spin-polarised): from 8 s (28 atoms, 3×3×3 k-mesh, bands at 1 k-point) to 4.8 min (168 atoms, 4 k-points, bands at 14 k-points, cell with vacuum) on 16 vCPUs, summing to 10 min.", "HSE06 single point with band energies (28 atoms, 3×3×3 k-mesh, bands at 4 k-points, spin-polarised): 1.8 min on 16 vCPUs (AMD EPYC).", "HSE06 single point, 3 runs (spin-polarised, cell with vacuum): from 1.8 min (56 atoms, 4 k-points) to 8.9 min (84 atoms, 4 k-points) on 16 vCPUs, summing to 16 min.", "Together these used 22 vCPU-hours.", "These runs were for 3 cuts of its faces together."]}}